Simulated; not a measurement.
{"formula": "LaCu2F6", "space_group": "C2/m", "property": "band gap", "method": {"name": "HSE06, without phonons or spin–orbit coupling", "program": "dft", "known_error": "In our tests HSE06 and r²SCAN disagreed on which magnets are half-metals, as on Co₂MnSi and Co₂FeSi, and we have no test of one spin's gap against measurement."}, "notes": ["HSE06 exaggerates a metal's splitting of the spins, and can make a half-metal of one that really has no such gap, or no moments.", "The calculation keeps the crystal's symmetry, so it could miss a gap that needs orbitals or charges to order, or atoms to pair.", "The remaining notes are on the crystal's structure and ground state.", "Without a U, r²SCAN can turn an insulating oxide or halide with moments into a metal.", "r²SCAN can give a metal moments that are too large, or that the real one lacks, and can choose the wrong order."], "caution": "The crystal's structure or ground state is in some doubt; see the notes after the results.", "values": {"band_gap_eV": 0.0, "gap_of_one_spin_eV": 5.32, "sizes_of_the_largest_moments_within_atomic_spheres_μB": {"Cu": 0.44}}, "structure": {"cell": {"a": 10.878, "b": 4.073, "c": 7.447, "beta": 126.34}, "sites": [["La", "2a", 0, 0, 0], ["Cu", "4i", 0.1785, 0, 0.6179], ["F", "4i", 0.0046, 0, 0.6893], ["F", "4i", 0.2703, 0, 0.3536], ["F", "4i", 0.3569, 0, 0.9351]], "relaxed_in": "r²SCAN", "starting_structure": "a calculated one from the Alexandria database"}, "ground_state": {"method": "r²SCAN", "program": "dft", "energy_above_hull_meV_per_atom": 134, "band_gap_eV": 0.0, "magnetic_order": "ferromagnetic", "kind_of_order_is_decided_in_this_method": false}, "notes_on_the_results": {"notes": ["It is a half-metal in HSE06: the majority spin has a gap of 5.32 eV, with the Fermi level about 3.0 eV above the gap's lower edge.", "In r²SCAN it is a half-metal too.", "The remaining notes are on the crystal's structure and ground state.", "The magnetic order is undecided, since the lowest states are too close to rank with confidence."]}, "run_times": {"this_property": ["HSE06 single point with band energies, 2 runs (9 atoms, 135 k-points, bands at 9 k-points, spin-polarised): 56 to 93 s each on 16 vCPUs (Intel Xeon).", "PBEsol+U single point, 2 runs (9 atoms, 24 k-points, spin-polarised): 6 s each on 4 vCPUs (Intel Xeon).", "PBEsol+U search for the lowest filling of the orbitals (9 atoms, 24 k-points, spin-polarised, light settings): 28 s on 4 vCPUs (Intel Xeon).", "Together these used 42 vCPU-minutes."]}}